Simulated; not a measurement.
{"formula": "TlThCl5", "space_group": "Immm", "property": "band gap", "method": {"name": "HSE06, without phonons or spin–orbit coupling, but for the values that name the coupling", "program": "dft", "known_error": "In our tests on ten halides of Tl or Pb, HSE06 without spin–orbit coupling missed the measured gap by 0.3 eV on average, either way."}, "notes": ["The change that spin–orbit coupling makes to the gap is from HSE06 made self-consistent with it.", "In our tests on five halides of Tl or Pb, HSE06's gap with the coupling was 0.4 to 1.0 eV narrower than the measured one.", "Coordinates of k are in the reciprocal axes of the conventional cell."], "structure": {"cell": {"a": 5.532, "b": 8.813, "c": 11.481}, "sites": [["Tl", "2a", 0, 0, 0], ["Th", "2c", 0.5, 0.5, 0], ["Cl", "2d", 0.5, 0, 0.5], ["Cl", "4h", 0, 0.3018, 0.5], ["Cl", "4i", 0, 0, 0.2708]], "relaxed_in": "r²SCAN+rVV10", "starting_structure": "a calculated one from the Alexandria database"}, "values": {"band_gap_eV": 4.69, "gap_type": "indirect", "valence_top_at": "zone-boundary point k = (0.5, 0, 0.5)", "conduction_bottom_at": "zone-boundary point k = (0, 0.5, 0.5)", "least_direct_gap_eV": 5.11, "least_direct_gap_at": "zone-boundary point k = (0, 0.5, 0.5)", "band_gap_with_spin_orbit_eV": 4.52, "least_direct_gap_with_spin_orbit_eV": 4.93}, "ground_state": {"method": "r²SCAN+rVV10", "program": "dft", "energy_above_hull_meV_per_atom": 151, "band_gap_eV": 4.21, "band_gap_with_spin_orbit_eV": 3.99, "magnetic_order": "none"}, "run_times": {"this_property": ["HSE06 single point with band energies, 2 runs (7 atoms, bands at 2 k-points): 14 s (3×3×3 k-mesh) and 15 s (32 k-points) on 16 vCPUs (Intel Xeon).", "HSE06+SOC single point with band energies (7 atoms, 3×3×3 k-mesh, bands at 2 k-points): 1.9 min on 16 vCPUs (Intel Xeon).", "Together these used 38 vCPU-minutes."]}}